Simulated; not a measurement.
{"formula": "YBiSe3", "space_group": "R3m", "property": "dielectric response", "method": {"name": "r²SCAN perturbation theory for the field, and r²SCAN+rVV10 finite displacements for the vibrations, at 0 K", "program": "dft", "known_error": "In our tests of r²SCAN on salts of Pb or Bi, without spin–orbit coupling, the static permittivity was typically 17% from the measured one and up to 68% (12 crystals), and no electronic permittivity under 10 was compared with a measurement."}, "notes": ["r²SCAN can greatly overstate the polar distortion of a salt of Pb or Bi, and the frequencies and the static permittivity may then be well off.", "The indices and the reflectance, at normal incidence, hold well below the gap and above the vibrations, and the polarisability is by Clausius and Mossotti's relation. A single permittivity is a mean over directions, and the single index and the reflectance follow from the mean electronic permittivity. The principal indices are listed lowest first, and the birefringence is their spread.", "Tensors have x along a and y in the plane of a and b, and a Born tensor is that of the atom at its site's listed position, with a row for each direction of the field. An element's sites are numbered in the structure's order.", "The listed frequencies are harmonic, at Γ and transverse, with each degenerate set given once. Stability away from Γ wasn't calculated.", "The static permittivity is for a cell that keeps its shape, so it leaves out any part from a piezoelectric strain.", "The remaining notes are on the crystal's structure and ground state.", "Without spin–orbit coupling, the gap in r²SCAN+rVV10 of a compound of Pb, Bi or Po can be far wider than the real one, as it is in PbTe and Bi₂Te₃.", "With spin–orbit coupling a gap in r²SCAN+rVV10 is usually too narrow, so it needn't be nearer the real one than the gap without."], "caution": "Some of these results are doubtful; see the notes after them.", "structure": {"cell": {"a": 4.126, "c": 29.045}, "sites": [["Y", "3a", 0, 0, 0], ["Bi", "3a", 0, 0, 0.201], ["Se", "3a", 0, 0, 0.3815], ["Se", "3a", 0, 0, 0.6048], ["Se", "3a", 0, 0, 0.8151]], "relaxed_in": "r²SCAN+rVV10", "starting_structure": "a calculated one, made by putting other elements into a structure from the Materials Project or the Crystallography Open Database and relaxing it with the learned potential PET-OMat"}, "values": {"static_permittivity": 27.4, "electronic_permittivity": 9.58, "ionic_permittivity": 17.9, "refractive_index": 3.09, "principal_refractive_indices": [2.707, 3.272, 3.272], "birefringence": 0.565, "reflectance_below_the_gap": 0.262, "electronic_polarisability_Å3_per_formula_unit": 25.2, "static_permittivity_tensor": [[36.0, 0, 0], [0, 36.0, 0], [0, 0, 10.3]], "electronic_permittivity_tensor": [[10.7, 0, 0], [0, 10.7, 0], [0, 0, 7.33]], "born_charges_e": [{"site": "Y", "mean": 3.66, "tensor": [[4.25, 0, 0], [0, 4.25, 0], [0, 0, 2.48]]}, {"site": "Bi", "mean": 4.33, "tensor": [[5.57, 0, 0], [0, 5.57, 0], [0, 0, 1.85]]}, {"site": "Se1", "mean": -2.62, "tensor": [[-2.93, 0, 0], [0, -2.93, 0], [0, 0, -2.0]]}, {"site": "Se2", "mean": -3.26, "tensor": [[-3.67, 0, 0], [0, -3.67, 0], [0, 0, -2.44]]}, {"site": "Se3", "mean": -2.1, "tensor": [[-3.22, 0, 0], [0, -3.22, 0], [0, 0, 0.12]]}], "infrared_active_frequencies_cm-1": [44, 82, 105, 140, 161, 177, 186, 211], "permittivity_that_each_adds": [6.47, 0.43, 7.63, 0.8, 0.13, 1.99, 0.1, 0.33], "other_optical_frequencies_cm-1": [], "highest_polar_longitudinal_frequency_cm-1": 228}, "ground_state": {"method": "r²SCAN+rVV10", "program": "dft", "energy_above_hull_meV_per_atom": 36, "magnetic_order": "none"}, "notes_on_the_results": {"notes": ["The least direct gap is only 1.35 eV in r²SCAN+rVV10, whose gaps are usually too narrow, and spin–orbit coupling is left out, so the electronic permittivity and the figures that follow from it may be far off.", "Of the 17.9 that the ions add to the mean permittivity, 7.63 comes from the vibration at 105 cm⁻¹ (kinetic energy 80% Se and 12% Y), 6.47 from that at 44 cm⁻¹ (43% Bi, 34% Se and 23% Y) and 1.99 from that at 177 cm⁻¹ (51% Se and 48% Y). The polar vibrations' mean frequency, weighted by what each adds and taken over inverse squares, is 65 cm⁻¹.", "The lowest optical vibration's kinetic energy is 43% Bi, 34% Se and 23% Y, and the highest one's 62% Y and 36% Se.", "Spin–orbit coupling more than halves the gap in r²SCAN+rVV10, so these values, which leave it out, may be far off."]}, "run_times": {"this_property": ["r²SCAN+rVV10 finite-difference Γ-point phonons with their ground state (5 atoms, 200 k-points): 1.7 min on 4 vCPUs (Intel Xeon Platinum 8259CL).", "r²SCAN DFPT permittivity and Born charges with their ground state (5 atoms, 200 k-points, further k-points of its own for the field's response): 26 s on 4 vCPUs (AMD EPYC).", "Together these used 8.4 vCPU-minutes."]}}